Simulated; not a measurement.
{"formula": "V2PdPt3", "space_group": "Pmm2", "property": "surface energy and work function", "of": {"face": "(0 0 1)", "terminations": ["Pt, with V at 1.31 Å beneath it as cut", "Pt, with V at 1.35 Å, Pt at 2.72 Å and Pd at 4.15 Å beneath it as cut"]}, "method": {"name": "r²SCAN on a slab", "program": "dft", "known_error": "In our r²SCAN tests on four faces of Fe and Ni, work functions were 0.25 to 1.0 eV too low, and Fe's mean surface energy matched measurement; other magnets' are untested."}, "notes": ["The slab was started in the crystal's magnetic order, and no other was tried at the face.", "The surface stress is rough: in our test on one face of a metal, it went from 0.8 to 1.9 N/m with the mesh and the thickness.", "The moments are sizes, for each element's outermost atoms, however deep those lie. Each is within a sphere whose radius is about 0.4 of its atom's shortest bond, so a change in that bond at the face changes the value by that alone.", "The cut breaks 38.3 Pt–Pt (2.78 to 2.79 Å) and 19.2 V–Pt (2.81 to 2.85 Å) bonds per nm², for the two new faces together.", "The slab's two sides differ, so its energy and stress are their means, and any pair of numbers is in the order of the terminations.", "The slab is bare and stoichiometric. A learned potential (PET-OMat) chose its cut and starting positions, from which r²SCAN relaxed it, with its middle held. A reconstruction may have been missed, and no other thickness was tried.", "The values leave out spin–orbit coupling.", "The remaining notes are on the crystal's structure and ground state.", "r²SCAN can give a metal moments that are too large, or that the real one lacks, and can choose the wrong order."], "values": {"mean_surface_energy_J_per_m2": 2.1, "work_function_eV": [5.11, 5.08], "mean_tensile_surface_stress_averaged_over_directions_N_per_m": 3.1, "outer_atoms_move_out_from_slab_middle_A": [{"Pt": -0.01}, {"Pt": -0.01}], "moment_within_spheres_of_topmost_atoms_μB": [{"V": 1.7}, {"V": 1.65}], "their_moment_within_spheres_in_the_crystal_μB": [{"V": 1.22}, {"V": 1.18}]}, "structure": {"cell": {"a": 2.731, "b": 3.822, "c": 8.335}, "sites": [["V", "1a", 0, 0, 0], ["V", "1d", 0.5, 0.5, 0.4995], ["Pd", "1a", 0, 0, 0.6648], ["Pt", "1a", 0, 0, 0.3422], ["Pt", "1d", 0.5, 0.5, 0.1624], ["Pt", "1d", 0.5, 0.5, 0.836]], "relaxed_in": "r²SCAN", "starting_structure": "a calculated one from the Open Quantum Materials Database", "slab": {"atoms": 24, "thickness_A": 16.7, "surface_cell": {"a": 4.69, "b": 4.71, "gamma": 71.1}}}, "ground_state": {"method": "r²SCAN", "program": "dft", "energy_above_hull_meV_per_atom": 5, "magnetic_order": "antiferromagnetic"}, "notes_on_the_results": {"notes": ["Another cut of this face gives 2.11 J/m², as the mean of its two sides."]}, "run_times": {"this_property": ["The learned potential PET-OMat, first guess at the structure, which DFT may not use (12 atoms): 13 s on 4 vCPUs (Intel Xeon).", "The learned potential PET-OMat, screening and relaxations of candidate slabs, 3 runs (at most 96 atoms): from 30 s (1 face) to 1.9 min (12 faces) on 16 vCPUs, summing to 3.4 min.", "r²SCAN relaxation in a fixed cell, 4 runs (spin-polarised, cell with vacuum): from 55 s (24 atoms, 64 k-points, 4 steps) to 3.6 min (36 atoms, 35 k-points, 4 steps) on 16 vCPUs (AMD EPYC), summing to 8.1 min.", "r²SCAN single point, 7 runs (spin-polarised): from 56 s (24 atoms, 144 k-points, cell with vacuum) to 3.5 min (36 atoms, 84 k-points, cell with vacuum) on 16 vCPUs (AMD EPYC), summing to 12 min.", "Together these used 6.3 vCPU-hours.", "These runs were for 4 cuts of its faces together."]}}